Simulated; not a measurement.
{"formula": "CuCoOS", "space_group": "P2_1/m", "property": "relaxed structure and formation energy", "method": {"name": "r²SCAN", "program": "dft", "known_error": "On magnetic metals in our tests, it missed measured formation enthalpies by 0.08 eV per atom and volumes by 2% on average. Its competing phases and elements may have used one too. Put on one zero, their energies agreed within 0.13 meV per atom in nine of ten, but about one magnetic run in fifty ended in another state."}, "notes": ["A learned potential took the relaxation's first steps, and DFT finished it. No distortion of lower symmetry was looked for, except any that an order of spins or orbitals brings, so the crystal may be unstable against one.", "The hull is built from a list of measured and predicted phases of these elements, in the same method. Most of those were relaxed by a learned potential and then loosely by DFT, which in a few left the potential's cell as it was.", "In our tests the cohesive energies of 22 transition metals missed by 0.4 eV per atom on average, and a compound carries its elements' errors in proportion.", "The states at the Fermi level are averaged over about 0.1 eV.", "Our list of phases has no other structure of this formula, so none was compared.", "r²SCAN binds monovalent Cu in oxides too weakly against divalent Cu and the metal, by about 0.1 eV for each Cu atom in our test against measurement. So it makes Cu₂O unstable against CuO and Cu, though the real one is stable.", "Without a U, r²SCAN can turn an insulating sulfide or selenide with moments into a metal, as r²SCAN did GaV₄S₈ in our tests, though most such metals had no gap in HSE06 either.", "r²SCAN can give a metal moments that are too large, or that the real one lacks, and can choose the wrong order."], "structure": {"cell": {"a": 3.708, "b": 3.568, "c": 8.789, "beta": 90.17}, "sites": [["Cu", "2e", 0.245, 0.25, 0.4366], ["Co", "2e", 0.1246, 0.25, 0.9027], ["O", "2e", 0.7469, 0.25, 0.4822], ["S", "2e", 0.2835, 0.25, 0.1522]], "relaxed_in": "r²SCAN", "before_relaxation": {"source": "a calculated one from the Open Quantum Materials Database", "space_group": "P4/nmm", "origin_choice": 2, "cell": {"a": 3.624, "c": 8.788}, "sites": [["Cu", "2c", 0.25, 0.25, 0.067], ["Co", "2c", 0.25, 0.25, 0.6276], ["O", "2a", 0.75, 0.25, 0], ["S", "2c", 0.25, 0.25, 0.3535]]}}, "values": {"formation_energy_eV_per_atom": -0.325, "energy_above_hull_meV_per_atom": 468, "cohesive_energy_eV_per_atom": 3.93, "band_gap_eV": 0.0, "states_at_fermi_level_per_eV_per_atom": 0.3, "unenhanced_sommerfeld_coefficient_mJ_per_K2_per_mol_of_atoms": 0.71, "density_g_per_cm3": 4.87, "volume_Å3_per_atom": 14.53, "magnetic_order": "antiferromagnetic", "kind_of_order_is_decided_in_this_method": true, "net_moment_μB_per_formula_unit": 0.0, "dimensions_of_bonding": 3, "is_polar": false, "nearest_neighbours_Å": {"Cu–O": 1.89, "Co–S": 2.27}, "neighbours": {"Cu": "4 O (1 at 1.89, 1 at 1.90 and 2 at 1.92 Å) and 1 S at 2.50 Å [CuO₄S square pyramid]", "Co": "5 S (1 at 2.27, 2 at 2.39 and 2 at 2.87 Å) and 2 Co at 2.64 Å", "O": "4 Cu (1 at 1.89, 1 at 1.90 and 2 at 1.92 Å)", "S": "5 Co (1 at 2.27, 2 at 2.39 and 2 at 2.87 Å) and 1 Cu at 2.50 Å"}, "shortest_distances_of_other_pairs_Å": {"Cu–Cu": 2.78, "Cu–Co": 3.73}, "lowest_mixture_of_other_formulas": [{"formula": "Co3O4", "space_group": "Fd-3m", "share_of_atoms": 0.438, "formation_energy_eV_per_atom": -1.364, "structure_is_from": "the Materials Project"}, {"formula": "Cu3S2", "space_group": "P-42_1m", "share_of_atoms": 0.312, "formation_energy_eV_per_atom": -0.267, "structure_is_by_analogy": true}, {"formula": "CuCo2S4", "space_group": "Fd-3m", "share_of_atoms": 0.219, "formation_energy_eV_per_atom": -0.516, "structure_is_from": "the Materials Project"}, {"formula": "Cu", "share_of_atoms": 0.031}], "energy_above_that_mixture_meV_per_atom": 468}, "notes_on_the_results": {"notes": ["The crystal's relaxation began in space group P4/nmm with 8 atoms in the primitive cell, and didn't keep that symmetry.", "Through its 4 O and 1 S, Cu shares edges with 4 Cu, and corners with 4 Cu (Cu–O–Cu 136 to 156°) and 5 Co. Through its 5 S, Co shares edges with 8 Co, and corners with 5 Cu and 4 Co (Co–S–Co 156°).", "The formation energy is relative to fcc Cu, ferromagnetic fcc Co (lower in r²SCAN than its usual form), O₂ molecules and orthorhombic S₈."]}, "run_times": {"relaxation_and_ground_state": ["The learned potential PET-OMat, first guess at the structure, which DFT may not use (8 atoms): 11 s on 4 vCPUs (AMD EPYC).", "r²SCAN single point, 8 runs (8 atoms, spin-polarised): from 15 s (144 k-points, light settings) to 64 s (768 k-points) on 4 vCPUs (AMD EPYC), summing to 3.9 min.", "r²SCAN single point, 3 runs (16 atoms, spin-polarised, light settings): from 18 s (192 k-points) to 30 s (256 k-points) on 16 vCPUs (AMD EPYC), summing to 71 s.", "r²SCAN relaxation, 3 runs (spin-polarised): from 14 s (8 atoms, 294 k-points, 7 steps) to 49 s (16 atoms, 168 k-points, 12 steps) on 16 vCPUs (AMD EPYC), summing to 1.8 min.", "r²SCAN single point, 3 runs (8 atoms, light settings): from 8 s (384 k-points) to 19 s (144 k-points, spin-polarised) on 4 vCPUs (AMD EPYC), summing to 44 s.", "r²SCAN single point, 8 runs (spin-polarised): from 15 s (16 atoms, 192 k-points, light settings) to 52 s (16 atoms, 400 k-points) on 16 vCPUs (AMD EPYC), summing to 4.1 min.", "r²SCAN single point with band energies (16 atoms, 400 k-points, bands at 284 k-points, spin-polarised): 69 s on 16 vCPUs (AMD EPYC).", "Together these used 2.5 vCPU-hours."]}}